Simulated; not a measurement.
{"formula": "Zn3FeCr8S16", "space_group": "R3m", "property": "relaxed structure and formation energy", "method": {"name": "r²SCAN", "program": "dft", "known_error": "On compounds other than oxides and halides in our tests, it missed measured formation enthalpies by 0.06 eV per atom and volumes by 1.6% on average. Its competing phases and elements may have used any of our builds. Put on one zero, their energies agreed within 0.13 meV per atom in nine of ten, but about one magnetic run in fifty ended in another state."}, "notes": ["A learned potential took the relaxation's first steps, and DFT finished it. No distortion of lower symmetry was looked for, except any that an order of spins or orbitals brings, so the crystal may be unstable against one.", "The hull is built from a list of measured and predicted phases of these elements, in the same method. Most of those were relaxed by a learned potential and then loosely by DFT, which in a few left the potential's cell as it was.", "In our tests the cohesive energies of 22 transition metals missed by 0.4 eV per atom on average, and a compound carries its elements' errors in proportion.", "A label such as Zn1 counts that element's sites, in the structure's order.", "Our list of phases has no other structure of this formula, so none was compared.", "The relaxed crystal is itself among the listed phases, one from the Materials Project.", "r²SCAN's large moments can open a gap in a chalcogenide or pnictide of Fe, Co or Ni that is really a metal, as FeSe is, though a real gap may also be over twice as wide.", "r²SCAN can choose the wrong magnetic order, or give one to a crystal that really has none."], "caution": "Some of these results are doubtful; see the notes after them.", "values": {"formation_energy_eV_per_atom": -1.036, "energy_above_hull_meV_per_atom": 0, "cohesive_energy_eV_per_atom": 4.05, "band_gap_eV": 0.55, "density_g_per_cm3": 3.94, "volume_Å3_per_atom": 17.8, "magnetic_order": "ferrimagnetic", "kind_of_order_is_decided_in_this_method": true, "net_moment_μB_per_formula_unit": 14.0, "dimensions_of_bonding": 3, "is_polar": true, "nearest_neighbours_Å": {"Fe–S": 2.31, "Zn–S": 2.32, "Cr–S": 2.4}, "neighbours": {"Zn1, Zn2 and Zn3": "4 S at 2.32 to 2.33 Å [ZnS₄ tetrahedron]", "Fe": "4 S at 2.31 Å [FeS₄ tetrahedron]", "Cr1, Cr2, Cr3 and Cr4": "6 S at 2.40 to 2.42 Å [CrS₆ octahedron, angles 85 to 95°]", "S1, S2, S4, S5, S7 and S8": "1 Zn at 2.32 to 2.33 Å and 3 Cr at 2.40 to 2.41 Å", "S3 and S6": "1 Fe at 2.31 Å and 3 Cr at 2.41 to 2.42 Å"}, "shortest_distances_of_other_pairs_Å": {"Cr–Cr": 3.52}, "lowest_mixture_of_other_formulas": [{"formula": "ZnCr2S4", "space_group": "Fd-3m", "share_of_atoms": 0.75, "formation_energy_eV_per_atom": -1.072, "structure_is_from": "the Materials Project"}, {"formula": "FeCr2S4", "space_group": "Fd-3m", "share_of_atoms": 0.25, "formation_energy_eV_per_atom": -0.929, "structure_is_from": "the Materials Project"}], "energy_above_that_mixture_meV_per_atom": 0}, "structure": {"cell": {"a": 7.061, "c": 34.628}, "sites": [["Zn", "3a", 0, 0, 0], ["Zn", "3a", 0, 0, 0.1253], ["Zn", "3a", 0, 0, 0.5002], ["Fe", "3a", 0, 0, 0.6249], ["Cr", "3a", 0, 0, 0.3125], ["Cr", "3a", 0, 0, 0.8125], ["Cr", "9b", 0.167, 0.833, 0.3959], ["Cr", "9b", 0.167, 0.833, 0.8961], ["S", "3a", 0, 0, 0.1924], ["S", "3a", 0, 0, 0.4331], ["S", "3a", 0, 0, 0.6915], ["S", "3a", 0, 0, 0.9328], ["S", "9b", 0.1544, 0.8456, 0.7693], ["S", "9b", 0.1547, 0.8453, 0.2695], ["S", "9b", 0.1791, 0.8209, 0.0224], ["S", "9b", 0.1796, 0.8204, 0.5226]], "relaxed_in": "r²SCAN", "before_relaxation": {"source": "a calculated one from the Materials Project", "space_group": "R3m", "cell": {"a": 7.086, "c": 34.689}, "sites": [["Zn", "3a", 0, 0, 0], ["Zn", "3a", 0, 0, 0.1251], ["Zn", "3a", 0, 0, 0.5001], ["Fe", "3a", 0, 0, 0.625], ["Cr", "3a", 0, 0, 0.312], ["Cr", "3a", 0, 0, 0.8126], ["Cr", "9b", 0.1672, 0.8328, 0.3958], ["Cr", "9b", 0.1675, 0.8325, 0.8962], ["S", "3a", 0, 0, 0.1928], ["S", "3a", 0, 0, 0.4323], ["S", "3a", 0, 0, 0.6916], ["S", "3a", 0, 0, 0.9322], ["S", "9b", 0.1528, 0.8472, 0.7691], ["S", "9b", 0.1559, 0.8441, 0.2695], ["S", "9b", 0.1809, 0.8191, 0.0226], ["S", "9b", 0.1808, 0.8192, 0.5227]]}}, "notes_on_the_results": {"notes": ["Through its 4 S, each Zn shares corners with 12 Cr. Through its 4 S, Fe shares corners with 12 Cr. Through its 6 S, each Cr shares edges with 6 Cr, and corners with 3 to 6 Zn and 0 to 3 Fe.", "The formation energy is relative to hcp Zn, ferromagnetic bcc Fe, antiferromagnetic bcc Cr and orthorhombic S₈.", "In its magnetic order, a distortion strains the crystal by up to 0.3% and shifts atoms by up to 0.02 Å, which is averaged out in the structure that is given. Before that averaging, 1/3 of Cr3 has 6 S (2 at 2.40, 3 at 2.41 and 1 at 2.43 Å) and 2/3 has 6 S (1 at 2.40, 4 at 2.41 and 1 at 2.42 Å).", "Whether the band gap is direct is left open, since the calculated cell is nearly 2 copies of a smaller one, whose bands it folds together."]}, "run_times": {"relaxation_and_ground_state": ["The learned potential PET-OMat, first guess at the structure, which DFT may not use (28 atoms): 15 s on 4 vCPUs (AMD EPYC).", "r²SCAN single point (28 atoms, 25 k-points, spin-polarised): 89 s on 4 vCPUs (AMD EPYC).", "r²SCAN single point, 25 runs (spin-polarised): from 41 s (28 atoms, 108 k-points, light settings) to 7.3 min (56 atoms, 98 k-points) on 16 vCPUs (AMD EPYC), summing to 34 min.", "r²SCAN relaxation, 2 runs (spin-polarised): 3.8 min (28 atoms, 108 k-points, 6 steps) and 11 min (56 atoms, 49 k-points, 5 steps) on 16 vCPUs (AMD EPYC).", "r²SCAN single point, 59 runs: from 11 s (28 atoms, 108 k-points, light settings) to 2.0 min (28 atoms, 196 k-points, spin-polarised) on 16 vCPUs (AMD EPYC), summing to 57 min.", "r²SCAN relaxation, 3 runs (28 atoms, spin-polarised): from 36 s (32 k-points, 4 steps) to 2.4 min (196 k-points, 2 steps) on 16 vCPUs (AMD EPYC), summing to 4.2 min.", "r²SCAN single point with band energies, 2 runs (28 atoms, 196 k-points, spin-polarised): 1.8 min (bands at 16 k-points) and 2.7 min (bands at 80 k-points) on 16 vCPUs (AMD EPYC).", "Together these used 31 vCPU-hours."]}}